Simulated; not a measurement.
{"formula": "K6CuSi2O8", "space_group": "P-1", "property": "refractive index and optical absorption", "method": {"name": "r²SCAN by independent particles, moved to HSE06's gap, without excitons, local fields, phonons or spin–orbit coupling", "program": "dft", "known_error": "We have no test on magnets, and in our tests on 54 other crystals with direct gaps over 1.2 eV, it missed the refractive index measured below the gap by 3% on average."}, "notes": ["The onsets share the error of HSE06's gap. In our tests on nine magnetic oxides of copper, HSE06's gap was always wider than the measured one, by 1.4 eV on average.", "The remaining notes are on the crystal's structure and ground state.", "r²SCAN can choose the wrong magnetic order, or give one to a crystal that really has none."], "caution": "Some of these results are doubtful; see the notes after them.", "structure": {"cell": {"a": 6.17, "b": 6.675, "c": 7.499, "alpha": 83.28, "beta": 87.48, "gamma": 69.87}, "sites": [["K", "2i", 0.1996, 0.1953, 0.5255], ["K", "2i", 0.2738, 0.3137, 0.0597], ["K", "2i", 0.3462, 0.6701, 0.3347], ["Cu", "1a", 0, 0, 0], ["Si", "2i", 0.2186, 0.7399, 0.7685], ["O", "2i", 0.0191, 0.0423, 0.2526], ["O", "2i", 0.1677, 0.5318, 0.7144], ["O", "2i", 0.254, 0.7291, 0.9895], ["O", "2i", 0.4363, 0.7754, 0.6579]], "relaxed_in": "r²SCAN", "starting_structure": "a calculated one from the Materials Project"}, "values": {"refractive_index_at_long_wavelengths": 1.57, "electronic_permittivity": 2.45, "refractive_index_at_589_nm": 1.58, "refractive_index_at_589_nm_by_polarisation": {"at 40° from a": 1.55, "at 48° from c": 1.57, "at 46° from c": 1.63}, "birefringence_at_long_wavelengths": 0.072, "birefringence_at_589_nm": 0.084, "abbe_number": 45, "onset_of_direct_absorption_at_1_per_μm_eV": 3.81, "onset_above_band_gap_eV": 0.01, "onset_of_direct_absorption_at_10_per_μm_eV": 3.81, "direct_absorption_at_589_nm_per_μm": 0, "efficiency_of_an_ideal_solar_cell_0.5_μm_thick_by_direct_absorption_percent": 0.1}, "ground_state": {"method": "r²SCAN", "program": "dft", "energy_above_hull_meV_per_atom": 0, "magnetic_order": "antiferromagnetic"}, "notes_on_the_results": {"notes": ["Every transition is moved up by 2.11 eV, which makes the least direct gap 3.81 eV, as in HSE06. That is also its band gap, to within 0.02 eV.", "The transition across r²SCAN's least direct gap is weak: its Kane energy 2|p|²/m is 0.04 eV, as a mean over polarisations. No transition at that point up to 3.0 eV higher has a mean Kane energy of 1 eV. But absorption is strong just above that gap, so the transition across the least direct gap doesn't describe the edge.", "Some polarisation reaches 1 per μm at 3.81 eV, and each has done so by 5.01 eV. But they don't all reach it at once until 6.89 eV.", "Up to 11 eV, the mean ε₂, smoothed, has peaks of 2.3 at 5.5 eV, 0.66 at 6.8 eV, 1.4 at 8.1 eV and 2.2 at 10.6 eV.", "The shift exceeds the gap that it corrects, so the strength of the absorption near the edge is uncertain. Where that absorption is strong, the index is uncertain too, even at long wavelengths. In a magnet one shift for all transitions is crude, and those within an ion's own shell, which colour many such crystals, are missing.", "The remaining notes are on the crystal's structure and ground state.", "Without a U, the gap in r²SCAN of a compound with moments on an open d shell can be several times too narrow."]}, "run_times": {"this_property": ["HSE06 single point with band energies (34 atoms, 12 k-points, bands at 6 k-points, spin-polarised): 73 s on 16 vCPUs (AMD EPYC).", "r²SCAN single point with independent-particle optics, 2 runs (34 atoms, 72 k-points, spin-polarised): 93 s (1 k-point for the optics, 51 empty bands) and 47 min (116 empty bands) on 16 vCPUs (AMD EPYC).", "Together these used 13 vCPU-hours."]}}